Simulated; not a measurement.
{"formula": "(HCl)2(SeCl4)", "space_group": "C2/c", "property": "refractive index and optical absorption", "method": {"name": "r²SCAN+rVV10 by independent particles, moved to HSE06's gap, without excitons, local fields, phonons or spin–orbit coupling", "program": "dft", "known_error": "In our tests on three crystals of molecules or rare-gas atoms the refractive index was 6 to 9% too high, partly because their relaxed cells are denser than the measured ones."}, "notes": ["Local fields, which are strong in a molecule or a molecular ion, would lower the index most along its bonds, and can halve the birefringence.", "The onsets rest on HSE06's gap, which is too narrow in such crystals, and leave out excitons, which lower a real edge and so take back much of that error, or reverse it. In our two tests, that gap lay 0.3 and 0.4 eV above the measured edge of absorption.", "Coordinates of k are in the reciprocal axes of the conventional cell.", "The remaining notes are on the crystal's structure and ground state.", "In a crystal of molecules, the gap in r²SCAN+rVV10 was typically 35 to 45% narrower than by G₀W₀ in our tests."], "caution": "Some of these results are doubtful; see the notes after them.", "structure": {"cell": {"a": 12.533, "b": 11.156, "c": 6.068, "beta": 102.71}, "sites": [["H", "8f", 0.1308, 0.018, 0.3193], ["Se", "4e", 0, 0.6058, 0.25], ["Cl", "8f", 0.1078, 0.2636, 0.6409], ["Cl", "8f", 0.12, 0.4162, 0.1192], ["Cl", "8f", 0.1306, 0.0882, 0.1486]], "relaxed_in": "r²SCAN+rVV10", "starting_structure": "a calculated one from the Alexandria database"}, "values": {"refractive_index_at_long_wavelengths": 2.02, "electronic_permittivity": 4.1, "refractive_index_at_589_nm": 2.13, "refractive_index_at_589_nm_by_polarisation": {"along b": 2.06, "at 12° from a": 2.06, "at 25° from c": 2.28}, "birefringence_at_long_wavelengths": 0.171, "birefringence_at_589_nm": 0.218, "abbe_number": 12, "onset_of_direct_absorption_at_1_per_μm_eV": 3.85, "onset_above_band_gap_eV": 0.06, "onset_of_direct_absorption_at_10_per_μm_eV": 3.85, "direct_absorption_at_589_nm_per_μm": 0, "efficiency_of_an_ideal_solar_cell_0.5_μm_thick_by_direct_absorption_percent": 0.2}, "ground_state": {"method": "r²SCAN+rVV10", "program": "dft", "energy_above_hull_meV_per_atom": 25, "magnetic_order": "none"}, "notes_on_the_results": {"notes": ["Every transition is moved up by 0.66 eV, which makes the least direct gap 3.85 eV, as in HSE06. The band gap in HSE06 is 3.79 eV, and without phonons nothing is absorbed between the two.", "The transition across r²SCAN+rVV10's least direct gap, at a point near k = (0, 0.66, 0), is allowed: its Kane energy 2|p|²/m is 1.49 eV, as a mean over polarisations. Another strong transition lies only 0.13 eV higher, and isn't counted.", "The polarisations' onsets lie close together: their spread, from where one reaches 1 per μm to where all do, is 0.03 eV.", "Up to 11 eV, the mean ε₂, smoothed by 0.1 eV, has peaks of 7.3 at 4.7 eV, 5.5 at 5.9 eV and 3.8 at 9.2 eV.", "Spin–orbit coupling, which is left out, narrows the band gap by 0.06 eV, and may move the onsets by as much."]}, "run_times": {"this_property": ["HSE06 single point with band energies (18 atoms, 12 k-points, bands at 6 k-points): 18 s on 16 vCPUs (Intel Xeon).", "r²SCAN+rVV10 single point with independent-particle optics (18 atoms, 48 k-points, 12-point k-mesh for the optics, 137 bands, k·p interpolation between the k-points): 16 s on 16 vCPUs (Intel Xeon).", "r²SCAN+rVV10 single point with independent-particle optics (18 atoms, 48 k-points, 1 k-point for the optics, 35 empty bands): 10 s on 16 vCPUs (Intel Xeon).", "Together these used 12 vCPU-minutes."]}}